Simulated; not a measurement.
{"formula": "BaCeAgSe3", "space_group": "Cmcm", "property": "electric field gradients and quadrupole couplings", "method": {"name": "r²SCAN+rVV10", "program": "dft", "known_error": "In our tests on 74 crystals, none a known magnet or with a U, 83 quadrupole couplings lay typically 10% from the measured ones, but small ones can be far off, and in four salts with nearly degenerate d orbitals Fe's Mössbauer splittings were mostly 1.6 to 3 times too large."}, "notes": ["The gradients are for atoms at rest. Vzz is the tensor's principal value of largest size. A coupling is the size of eQVzz/h, for the isotope's tabulated quadrupole moment Q (Stone, IAEA, INDC(NDS)-0833, 2021). A site's number counts its element's sites in the structure's order.", "Spin–orbit coupling is left out, which can move the gradients at and beside Ce. In our tests it moved some heavy elements' by next to nothing, and Bi's in Bi₂Se₃ by over half.", "The gradients are those of the magnetic state, whose order, uneven filling of the orbitals or slight distortion can give a site a gradient or an asymmetry that the structure's symmetry forbids. Where it makes a site's atoms differ, the largest is given. An NQR line leaves out the hyperfine field of that order, which would split it.", "The remaining notes are on the crystal's structure and ground state.", "r²SCAN leaves the 4f electron of trivalent Ce at the Fermi level, which can make an insulator a metal. A partly filled 4f shell has several states in r²SCAN, and a calculation can end in one that is up to 0.1 eV per atom above the lowest.", "Beside the open 4f shell of trivalent Ce, Eu or Yb, the gap in r²SCAN+rVV10 usually opens at the 4f levels, and was 4 to 8 times too narrow in our tests on five oxides.", "r²SCAN+rVV10 can choose the wrong magnetic order, or give one to a crystal that really has none."], "caution": "Some of these results are doubtful; see the notes after them.", "structure": {"cell": {"a": 4.354, "b": 14.14, "c": 10.981}, "sites": [["Ag", "4c", 0, 0.4711, 0.25], ["Ba", "4c", 0, 0.7498, 0.25], ["Ce", "4a", 0, 0, 0], ["Se", "4c", 0, 0.0806, 0.25], ["Se", "8f", 0, 0.3601, 0.058]], "relaxed_in": "r²SCAN+rVV10", "starting_structure": "a calculated one from the Open Quantum Materials Database"}, "values": {"sites": {"Ag": {"Vzz_1e21_V_per_m2": -2.5, "asymmetry": 0.89}, "Ba": {"Vzz_1e21_V_per_m2": -2.57, "asymmetry": 0.21, "Vzz_axis": "along a", "isotope": "137Ba", "quadrupole_coupling_size_MHz": 14.7, "highest_NQR_line_MHz": 7.4}, "Ce": {"Vzz_1e21_V_per_m2": null}, "Se1": {"Vzz_1e21_V_per_m2": -10.8, "asymmetry": 0.64}, "Se2": {"Vzz_1e21_V_per_m2": 12.1, "asymmetry": 0.03}}}, "ground_state": {"method": "r²SCAN+rVV10", "program": "dft", "energy_above_hull_meV_per_atom": 0, "magnetic_order": "ferromagnetic", "kind_of_order_is_decided_in_this_method": false}, "notes_on_the_results": {"notes": ["In 10²¹ V/m², Vzz comes out as +2.41 (asymmetry 0.26) at Ce. That isn't given as a value, since the f shell may be partly filled, and this calculation can't be relied on for which of its orbitals are filled.", "Where the asymmetry is near 1, Vzz's sign and axis say little.", "The remaining notes are on the crystal's structure and ground state.", "The magnetic order is undecided, since the lowest states are too close to rank with confidence.", "The gap depends on the order: in r²SCAN+rVV10 and on the same k-points, another state, with opposed spins and no net moment, has a gap that is 0.07 eV wider."]}, "run_times": {"this_property": ["r²SCAN+rVV10 single point with electric field gradients (12 atoms, 144 k-points, spin-polarised): 67 s on 16 vCPUs (Intel Xeon)."]}}